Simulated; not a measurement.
{"formula": "ZnGa5Al2", "space_group": "P-1", "property": "electric field gradients and quadrupole couplings", "method": {"name": "r²SCAN", "program": "dft", "known_error": "In our tests on 74 crystals, 83 quadrupole couplings of various elements lay typically 10% from the measured ones, and within 25% four times in five, though small ones can be far off."}, "notes": ["The gradients are for atoms at rest. Vzz is the tensor's principal value of largest size. A coupling is the size of eQVzz/h, for the isotope's tabulated quadrupole moment Q (Stone, IAEA, INDC(NDS)-0833, 2021). A site's number counts its element's sites in the structure's order."], "caution": "Some of these results are doubtful; see the notes after them.", "values": {"sites": {"Zn": {"Vzz_1e21_V_per_m2": 0.93, "asymmetry": 0.38, "isotope": "67Zn", "quadrupole_coupling_size_MHz": 2.75, "highest_NQR_line_MHz": 0.804}, "Ga1": {"Vzz_1e21_V_per_m2": -3.25, "asymmetry": 0.31, "isotope": "69Ga", "quadrupole_coupling_size_MHz": 13.4, "highest_NQR_line_MHz": 6.83}, "Ga2": {"Vzz_1e21_V_per_m2": -3.3, "asymmetry": 0.28, "isotope": "69Ga", "quadrupole_coupling_size_MHz": 13.7, "highest_NQR_line_MHz": 6.92}, "Ga3": {"Vzz_1e21_V_per_m2": -3.93, "asymmetry": 0.17, "isotope": "69Ga", "quadrupole_coupling_size_MHz": 16.2, "highest_NQR_line_MHz": 8.16}, "Ga4": {"Vzz_1e21_V_per_m2": 1.45, "asymmetry": 0.54, "isotope": "69Ga", "quadrupole_coupling_size_MHz": 6.0, "highest_NQR_line_MHz": 3.14}, "Ga5": {"Vzz_1e21_V_per_m2": -3.68, "asymmetry": 0.32, "isotope": "69Ga", "quadrupole_coupling_size_MHz": 15.2, "highest_NQR_line_MHz": 7.73}, "Al1": {"Vzz_1e21_V_per_m2": 0.46, "asymmetry": 0.85, "Vzz_axis": "at 69° to its shortest bond (to Ga)", "isotope": "27Al", "quadrupole_coupling_size_MHz": 1.62, "highest_NQR_line_MHz": 0.439}, "Al2": {"Vzz_1e21_V_per_m2": 0.46, "asymmetry": 0.79, "Vzz_axis": "at 64° to its shortest bond (to Ga)", "isotope": "27Al", "quadrupole_coupling_size_MHz": 1.64, "highest_NQR_line_MHz": 0.45}}}, "structure": {"cell": {"a": 5.614, "b": 5.599, "c": 5.618, "alpha": 63.93, "beta": 62.23, "gamma": 63.84}, "sites": [["Zn", "1a", 0, 0, 0], ["Ga", "1b", 0, 0, 0.5], ["Ga", "1c", 0, 0.5, 0], ["Ga", "1d", 0.5, 0, 0], ["Ga", "1g", 0, 0.5, 0.5], ["Ga", "1h", 0.5, 0.5, 0.5], ["Al", "1e", 0.5, 0.5, 0], ["Al", "1f", 0.5, 0, 0.5]], "relaxed_in": "r²SCAN", "starting_structure": "a calculated one from the Alexandria database"}, "ground_state": {"method": "r²SCAN", "program": "dft", "energy_above_hull_meV_per_atom": 117, "magnetic_order": "none"}, "notes_on_the_results": {"notes": ["At Al2, a coarser mesh of k-points changes the gradient by 7%.", "By Löwdin's projections, Al1's p orbital along the axis of Vzz holds 0.68 electrons, and the two across it 0.63 each on average; Al2's p orbital along the axis of Vzz holds 0.64 electrons, and the two across it 0.65 each on average. These counts move charge from anions to cations, so they compare only between sites with like neighbours, and to about 0.03 electron. In our tests an imbalance of under 0.2 electron followed the gradient poorly.", "At Zn, Ga1, Ga2, Ga3, Ga4 and Ga5, a coarser mesh of k-points may change the gradient by up to a quarter, or by 0.04 × 10²¹ V/m² where it is small.", "Where the asymmetry is near 1, Vzz's sign and axis say little.", "The remaining notes are on the crystal's structure and ground state.", "Started from a learned potential's guess instead, DFT relaxes the crystal into another form, with space group C2/m and 17.40 Å³ per atom, which is 5 meV per atom lower, and which the energy above the hull doesn't count."]}, "run_times": {"this_property": ["r²SCAN single point with electric field gradients, 2 runs (8 atoms): 26 s (1,452 k-points) and 40 s (2,940 k-points) on 16 vCPUs (AMD EPYC).", "r²SCAN single point (8 atoms, 9×9×9 k-mesh): 20 s on 16 vCPUs (AMD EPYC).", "Together these used 23 vCPU-minutes."]}}